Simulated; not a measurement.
{"formula": "Y2Pd3GaGe4", "space_group": "P-4m2", "property": "plasma frequency and Fermi velocity", "method": {"name": "r²SCAN", "program": "The DFT code and BoltzTraP2 26.3.1", "known_error": "In our tests on 28 metals, its plasma frequencies missed the measured ones by 13% in the median and were mostly too high, most of all in the magnets Fe and FeSn, at 1.7 and 2.6 times the measured."}, "notes": ["BoltzTraP2 interpolated the bands from 288 irreducible k-points. The sums over the Fermi surface are at 300 K, without spin–orbit coupling. The plasma frequency is Drude's, unscreened. All electrons are taken to have one mean free path λ, which isn't calculated. Correlations that make electrons heavier are left out."], "values": {"plasma_frequency_eV": 4.1, "rms_fermi_velocity_1e5_m_per_s": 7.11, "resistivity_times_mean_free_path_1e-16_ohm_m2": 21.6, "lowest_plasma_frequency_eV": 2.26, "highest_plasma_frequency_eV": 4.76, "resistivity_times_mean_free_path_along_best_axis_1e-16_ohm_m2": 16.6, "resistivity_times_mean_free_path_along_worst_axis_1e-16_ohm_m2": 54.2}, "structure": {"cell": {"a": 4.046, "c": 11.169}, "sites": [["Y", "2g", 0, 0.5, 0.2459], ["Pd", "1a", 0, 0, 0], ["Pd", "2g", 0, 0.5, 0.6404], ["Ga", "1b", 0.5, 0.5, 0], ["Ge", "1c", 0.5, 0.5, 0.5], ["Ge", "1d", 0, 0, 0.5], ["Ge", "2g", 0, 0.5, 0.8573]], "relaxed_in": "r²SCAN", "starting_structure": "a calculated one from the Alexandria database"}, "ground_state": {"method": "r²SCAN", "program": "dft", "energy_above_hull_meV_per_atom": 41, "magnetic_order": "none"}, "notes_on_the_results": {"notes": ["The plasma frequency is 4.76 eV in the ab plane and 2.26 along c, with a root mean square of 4.10. On their own k-mesh, these sums have 0.23 states per eV and atom at the Fermi level.", "The resistivity times λ is 16.6 × 10⁻¹⁶ Ω m² in the ab plane and 54.2 along c, with a harmonic mean of 21.6."]}, "run_times": {"this_property": ["r²SCAN single point with band energies (10 atoms, 256 k-points, bands at 50 k-points): 27 s on 4 vCPUs (AMD EPYC).", "r²SCAN single point with band energies, 4 runs (10 atoms, 256 k-points): from 18 s (bands at 126 k-points) to 36 s (bands at 320 k-points) on 16 vCPUs (AMD EPYC), summing to 1.8 min.", "BoltzTraP2, band interpolation and Boltzmann transport, 3 runs (10 atoms, 5 bands): from 5 s (50 irreducible k-points) to 7 s (288 irreducible k-points) on 4 vCPUs (AMD EPYC), summing to 18 s.", "Together these used 31 vCPU-minutes."]}}